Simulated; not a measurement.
{"formula": "LiNb7O12", "space_group": "P2_1/c", "property": "orbital make-up of the electronic states", "method": {"name": "r²SCAN, with Löwdin's projections of the states", "program": "our DFT code", "known_error": "In our tests on 61 crystals, our DFT code and VASP agreed within 0.05 eV on a centre and 1 point on a share nine times in ten, but another choice of orbitals often changes a share by 10 to 60% of itself, and typically moves a centre by 0.1 eV, or by 0.3 for an early metal's d and 0.7 for a metal's p."}, "notes": ["Our DFT code projects the states on free atoms' orbitals, made orthogonal by Löwdin's method, and our own script averages over energy, so counts and shares are approximate.", "A shell's centre is the mean energy of the middle 80% of its filled states, over all its element's atoms, and its marks are the means around their 10% and 90% points. Its count includes its share of the bonds, so a formally empty shell has one too.", "What a shell has below the lowest energy that is counted, as in the 2s bands of N, O and F, is left out, so its count can be short.", "Energies are from the valence-band top, and states are counted down to −12 eV. A shell may have gaps between its marks, so its centre is a mean and needn't be a level. Weight in a distant band can pull a mark far out, and the centre too.", "The shares of the highest filled and the lowest empty state are means over any states that are degenerate with them. Those within 0.3 eV can differ, since a flatter band nearby can outweigh that state.", "The rest of the states lies in shells that aren't named, such as most elements' outer s, or in no orbital, as between the atoms. Most metals' empty p shells aren't projected on, so their neighbours' counts and shares take in part of that weight.", "The remaining notes are on the crystal's structure and ground state.", "r²SCAN can choose the wrong magnetic order, or give one to a crystal that really has none."], "caution": "The crystal's structure or ground state is in some doubt; see the notes after the results.", "structure": {"cell": {"a": 10.697, "b": 9.539, "c": 10.217, "beta": 104.02}, "sites": [["Li", "4e", 0.4177, 0.0734, 0.0306], ["Nb", "4e", 0.0026, 0.61, 0.6585], ["Nb", "4e", 0.1406, 0.6319, 0.9628], ["Nb", "4e", 0.1568, 0.1249, 0.6164], ["Nb", "4e", 0.2768, 0.1212, 0.4062], ["Nb", "4e", 0.2856, 0.6223, 0.2499], ["Nb", "4e", 0.4082, 0.6246, 0.0394], ["Nb", "4e", 0.4261, 0.1225, 0.6917], ["O", "2a", 0, 0, 0], ["O", "2c", 0, 0, 0.5], ["O", "4e", 0.0071, 0.2295, 0.6767], ["O", "4e", 0.1309, 0.748, 0.128], ["O", "4e", 0.1374, 0.507, 0.7838], ["O", "4e", 0.1414, 0.0092, 0.7881], ["O", "4e", 0.141, 0.2494, 0.9467], ["O", "4e", 0.2768, 0.7531, 0.4138], ["O", "4e", 0.2901, 0.2518, 0.2346], ["O", "4e", 0.4237, 0.0016, 0.8578], ["O", "4e", 0.4201, 0.7487, 0.203], ["O", "4e", 0.4327, 0.2341, 0.5159], ["O", "4e", 0.4298, 0.5021, 0.8665]], "relaxed_in": "r²SCAN", "starting_structure": "a calculated one from the Materials Project"}, "values": {"filled_shells": {"Nb 4d": {"electrons_per_atom": 3.1, "centre_eV": -3.7, "lower_mark_eV": -7.0, "upper_mark_eV": -0.3}, "O 2p": {"electrons_per_atom": 4.9, "centre_eV": -4.88, "lower_mark_eV": -6.9, "upper_mark_eV": -3.1}}, "shares_within_0.3_eV_of_the_valence_band_top_percent": {"Nb 4d": 74, "O 2p": 21, "the rest": 4}, "shares_within_0.3_eV_of_the_conduction_band_bottom_percent": {"Nb 4d": 78, "O 2p": 18, "the rest": 4}, "shares_of_the_highest_filled_state_percent": {"Nb 4d": 73, "O 2p": 23, "the rest": 4}, "shares_of_the_lowest_empty_state_percent": {"Nb 4d": 78, "O 2p": 18, "the rest": 3}}, "ground_state": {"method": "r²SCAN", "program": "our DFT code", "energy_above_hull_meV_per_atom": 63, "magnetic_order": "antiferromagnetic"}, "notes_on_the_results": {"notes": ["The remaining notes are on the crystal's structure and ground state.", "Against the structure on which the magnetic orders were first compared, the lowest one's relaxation shifts atoms by up to 0.08 Å.", "In r²SCAN, a gap as narrow as this crystal's is often half the real one, or less."]}, "run_times": {"this_property": ["Our DFT code, r²SCAN single point with density of states (80 atoms, 3×3×3 k-mesh, 6×6×6 k-mesh for the density of states, spin-polarised): 53 min on 16 vCPUs (Intel Xeon)."]}}